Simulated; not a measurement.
{"formula": "YAu8Al4", "space_group": "I4/mmm", "property": "orbital make-up of the electronic states", "method": {"name": "r²SCAN, with Löwdin's projections of the states", "program": "our DFT code", "known_error": "In our tests on 61 crystals, our DFT code and VASP agreed within 0.05 eV on a centre and 1 point on a share nine times in ten, but another choice of orbitals often changes a share by 10 to 60% of itself, and typically moves a centre by 0.1 eV, or by 0.3 for an early metal's d and 0.7 for a metal's p."}, "notes": ["Our DFT code projects the states on free atoms' orbitals, made orthogonal by Löwdin's method, and our own script averages over energy, so counts and shares are approximate.", "A shell's centre is the mean energy of the middle 80% of its filled states, over all its element's atoms, and its marks are the means around their 10% and 90% points. Its count includes its share of the bonds, so a formally empty shell has one too.", "Energies are from the Fermi level, and states are counted down to −12 eV, or −17 for Y 4d and Al 3p. A shell may have gaps between its marks, so its centre is a mean and needn't be a level. Weight in a distant band can pull a mark far out, and the centre too.", "Densities of states are of both spins, and are converged to about 5%, except beside narrow peaks and in dips. Those at the Fermi level are averaged over about 0.1 eV, so beside a steep edge they take in its tail.", "The rest of the states lies in shells that aren't named, such as most elements' outer s, or in no orbital, as between the atoms. Most metals' empty p shells aren't projected on, so their neighbours' counts and shares take in part of that weight.", "The d shell of Y is wide enough to take in part of the neighbours' states, so its weight in the filled states and at the Fermi level can be too high.", "These states are calculated without spin–orbit coupling, which would split Au 5d."], "values": {"filled_shells": {"Y 4d": {"electrons_per_atom": 2.1, "centre_eV": -3.28, "lower_mark_eV": -7.2, "upper_mark_eV": -0.3}, "Au 5d": {"electrons_per_atom": 9.6, "centre_eV": -5.21, "lower_mark_eV": -6.8, "upper_mark_eV": -3.4}, "Al 3p": {"electrons_per_atom": 2.6, "centre_eV": -4.45, "lower_mark_eV": -8.3, "upper_mark_eV": -0.7}}, "states_at_the_fermi_level_per_eV_per_atom": 0.36, "mean_states_per_eV_per_atom_in_ranges_from_the_fermi_level": {"−1.5 to 0 eV": 0.32, "−0.3 to 0 eV": 0.33, "0 to 0.3 eV": 0.35, "0 to 1.5 eV": 0.26}, "shares_at_the_fermi_level_percent": {"Al 3p": 31, "Au 5d": 19, "Y 4d": 18, "the rest": 32}, "states_at_the_fermi_level_per_eV_per_atom_of_its_element": {"Y 4d": 0.85, "Au 5d": 0.11, "Al 3p": 0.36}}, "structure": {"cell": {"a": 9.099, "c": 5.527}, "sites": [["Y", "2a", 0, 0, 0], ["Au", "8i", 0.3246, 0, 0], ["Au", "8j", 0.2804, 0.5, 0], ["Al", "8f", 0.25, 0.25, 0.25]], "relaxed_in": "r²SCAN", "starting_structure": "a calculated one from the Alexandria database"}, "ground_state": {"method": "r²SCAN", "program": "our DFT code", "energy_above_hull_meV_per_atom": 19, "magnetic_order": "none"}, "notes_on_the_results": {"notes": ["Within 1.5 eV of the Fermi level the density of states, per eV and atom and averaged over about 0.1 eV, is highest (0.37) at +0.10 eV. Within 1.5 eV of the Fermi level it is lowest (0.19) at +1.25 eV."]}, "run_times": {"this_property": ["Our DFT code, r²SCAN single point with density of states (13 atoms, 8×8×8 k-mesh, 14×14×14 k-mesh for the density of states): 45 s on 16 vCPUs (AMD EPYC)."]}}